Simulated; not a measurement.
{"formula": "CrNb2O6", "space_group": "C2/c", "property": "orbital make-up of the electronic states", "method": {"name": "r²SCAN+U (U = 1 eV on Cr), with Löwdin's projections of the states", "program": "our DFT code", "known_error": "In our tests on eleven compounds of Cr to Ni, VASP's U, which acts on other orbitals than our DFT code's, gave the d states 1 to 9 points more of the valence edge, in one made the lowest empty state another band's, and moved the d states' centre up by up to 0.4 eV and the anion's p down by up to 0.6 in the five where those were compared, while another choice of orbitals often changes a share by 10 to 60% of itself."}, "notes": ["Our DFT code projects the states on free atoms' orbitals, made orthogonal by Löwdin's method, and our own script averages over energy, so counts and shares are approximate.", "A shell's centre is the mean energy of the middle 80% of its filled states, over all its element's atoms, and its marks are the means around their 10% and 90% points. Its count includes its share of the bonds, so a formally empty shell has one too.", "What a shell has below the lowest energy that is counted, as in the 2s bands of N, O and F, is left out, so its count can be short.", "Energies are from the valence-band top, and states are counted down to −12 eV. A shell may have gaps between its marks, so its centre is a mean and needn't be a level. Weight in a distant band can pull a mark far out, and the centre too.", "The U lowers the filled states of the shell that it acts on and raises the empty ones, so these figures depend on its size.", "The shares of the highest filled and the lowest empty state are means over any states that are degenerate with them. Those within 0.3 eV can differ, since a flatter band nearby can outweigh that state.", "The rest of the states lies in shells that aren't named, such as most elements' outer s, or in no orbital, as between the atoms. Most metals' empty p shells aren't projected on, so their neighbours' counts and shares take in part of that weight.", "The remaining notes are on the crystal's structure and ground state.", "In our tests on oxides, the gap in r²SCAN with a U missed measured ones by 0.5 eV on average, and was about as often too wide as too narrow.", "r²SCAN+U can choose the wrong magnetic order, or give one to a crystal that really has none."], "caution": "The crystal's structure or ground state is in some doubt; see the notes after the results.", "structure": {"cell": {"a": 17.575, "b": 4.744, "c": 5.741, "beta": 99.62}, "sites": [["Cr", "4e", 0, 0.004, 0.25], ["Nb", "8f", 0.1712, 0.249, 0.6391], ["O", "8f", 0.0776, 0.0493, 0.5381], ["O", "8f", 0.1403, 0.4801, 0.8587], ["O", "8f", 0.2231, 0.0411, 0.3514]], "relaxed_in": "r²SCAN+U (U = 1 eV on Cr)", "starting_structure": "a calculated one from the Open Quantum Materials Database"}, "values": {"filled_shells": {"Cr 3d": {"electrons_per_atom": 4.4, "centre_eV": -1.07, "lower_mark_eV": -4.9, "upper_mark_eV": 0.0}, "Nb 4d": {"electrons_per_atom": 2.5, "centre_eV": -5.12, "lower_mark_eV": -6.5, "upper_mark_eV": -2.9}, "O 2p": {"electrons_per_atom": 4.9, "centre_eV": -3.93, "lower_mark_eV": -6.1, "upper_mark_eV": -2.2}}, "shares_within_0.3_eV_of_the_valence_band_top_percent": {"Cr 3d": 77, "O 2p": 14, "Nb 4d": 4, "the rest": 5}, "shares_within_0.3_eV_of_the_conduction_band_bottom_percent": {"Nb 4d": 78, "O 2p": 13, "Cr 3d": 5, "the rest": 4}, "shares_of_the_highest_filled_state_percent": {"Cr 3d": 72, "O 2p": 22, "Nb 4d": 4, "the rest": 2}, "shares_of_the_lowest_empty_state_percent": {"Nb 4d": 81, "O 2p": 10, "Cr 3d": 5, "the rest": 4}}, "ground_state": {"method": "r²SCAN+U", "program": "our DFT code", "energy_above_hull_meV_per_atom": 50, "magnetic_order": "antiferromagnetic"}, "notes_on_the_results": {"notes": ["The remaining notes are on the crystal's structure and ground state.", "Another structure of this formula, one built by analogy with a form of CrTa₂O₆, in space group P4_2/mnm, lies 46 meV per atom below the crystal.", "The electrons with a U may settle in several states, and this is the lowest that a search found in this cell."]}, "run_times": {"this_property": ["Our DFT code, r²SCAN+U single point with density of states (36 atoms, 45 k-points, 420-point k-mesh for the density of states, spin-polarised): 3.0 min on 16 vCPUs (AMD EPYC)."]}}